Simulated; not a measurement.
{"formula": "Zn3CrN4", "space_group": "Pmn2_1", "property": "electronic permittivity and Born charges", "method": {"name": "HSE06 perturbation theory, with the ions held, on the structure from r²SCAN", "program": "dft", "known_error": "In our tests of HSE06 on 19 crystals without moments, the electronic permittivity was typically 2% from the measured one, and at worst 35% too low."}, "notes": ["The indices and the reflectance, at normal incidence, hold well below the gap and above the vibrations, and the polarisability is by Clausius and Mossotti's relation. A single permittivity is a mean over directions, and the single index and the reflectance follow from the mean electronic permittivity. The principal indices are listed lowest first, and the birefringence is their spread.", "Tensors have x along a and y in the plane of a and b, and a Born tensor is that of the atom at its site's listed position, with a row for each direction of the field. An element's sites are numbered in the structure's order.", "The structure's stability wasn't tested in HSE06.", "The remaining notes are on the crystal's structure and ground state.", "The gap in r²SCAN is typically 20 to 30% too narrow, by our tests."], "caution": "Some of these results are doubtful; see the notes after them.", "values": {"electronic_permittivity": 7.46, "refractive_index": 2.73, "principal_refractive_indices": [2.671, 2.737, 2.786], "birefringence": 0.116, "reflectance_below_the_gap": 0.215, "electronic_polarisability_Å3_per_formula_unit": 14.7, "electronic_permittivity_tensor": [[7.49, 0, 0], [0, 7.13, 0], [0, 0, 7.76]], "born_charges_e": [{"site": "Zn1", "mean": 2.31, "tensor": [[2.97, 0, 0], [0, 1.48, 0.27], [0, -0.82, 2.48]]}, {"site": "Zn2", "mean": 2.35, "tensor": [[1.88, -0.31, -0.53], [0.47, 2.72, 0.11], [0.64, -0.38, 2.44]]}, {"site": "Cr", "mean": 4.05, "tensor": [[4.26, 0, 0], [0, 3.46, -0.04], [0, 0.11, 4.43]]}, {"site": "N1", "mean": -2.59, "tensor": [[-1.47, 0, 0], [0, -4.25, -0.98], [0, -1.24, -2.04]]}, {"site": "N2", "mean": -2.73, "tensor": [[-1.37, 0, 0], [0, -1.13, -0.02], [0, -0.11, -5.7]]}, {"site": "N3", "mean": -2.86, "tensor": [[-4.07, 1.55, -1.04], [0.97, -2.5, 0.52], [-1.04, 0.46, -2.02]]}]}, "structure": {"cell": {"a": 6.318, "b": 5.481, "c": 5.21}, "sites": [["Zn", "2a", 0, 0.1594, 0], ["Zn", "4b", 0.248, 0.3296, 0.4973], ["Cr", "2a", 0, 0.8273, 0.5013], ["N", "2a", 0, 0.1265, 0.6131], ["N", "2a", 0, 0.8252, 0.1707], ["N", "4b", 0.2284, 0.6779, 0.6124]], "relaxed_in": "r²SCAN", "starting_structure": "a calculated one from the Alexandria database"}, "ground_state": {"method": "r²SCAN", "program": "dft", "energy_above_hull_meV_per_atom": 0, "magnetic_order": "none"}, "notes_on_the_results": {"notes": ["Where the gap without exact exchange is narrow or closed, as it is here, HSE06's electronic permittivity can be far off."]}, "run_times": {"this_property": ["HSE06 single point (16 atoms, 36 k-points): 42 s on 16 vCPUs (Intel Xeon).", "HSE06 DFPT permittivity and Born charges with their ground state (16 atoms, 36 k-points, further k-points of its own for the field's response): 2.5 min on 16 vCPUs (Intel Xeon).", "Together these used 51 vCPU-minutes."]}}